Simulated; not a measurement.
{"film": "amorphous InGaZnO₄ of low density (5.24 g/cm³)", "defect": "one added H", "method": "Plane-wave PAW DFT in VASP 6.6.1, with the potentials In_d, Ga_d_GW, Zn, O and H, at 450 eV, in a periodic amorphous cell of about 72 metal atoms, made self-consistent at the one k-point (¼, ¼, ¼). Each run begins with a rough one in PBEsol, which in a charged cell gives a BRMIX warning, as it starts from neutral atoms. Every run is a single point at a structure that r²SCAN relaxed in our DFT code, in a cell that a learned potential had quenched. A defect's structure is a minimum from a search about one site. It needn't be the lowest there, nor its charge the stable one. The cell has one defect for about 100 O, and a uniform background cancels any charge. Its O are matched to the perfect film's by the least movement, which also names any vacant site, and a distance from the defect is from the nearest of that site and its H. The O K edge is the absorption of X-rays by one O's 1s electron, in the dipole approximation, as the mean of three polarisations. The cell is made self-consistent, without spin, with a whole 1s electron or half of one taken from that O and from the cell, in the meta-GGA r²SCAN or LAK. With that density held, the empty levels are found at four special k-points. A line's energy is its level, plus the cost in total energy of the whole hole in the same functional, plus one constant for each method, which puts crystalline ZnO's highest peak at 537.6 eV, the median of seven published spectra, which span 1.1 eV. Lines are Gaussians, 1 eV wide at half height, and there are no vibrations or excitations of a second electron. Everything is for 528 to 548 eV. The edge is where the cross-section first reaches 0.25 Mb, the mean energy is weighted by it, and a peak is a maximum that stands out by 3% of the highest. An initial-state shift is the depth of r²SCAN's 1s level with no hole, less the mean in the perfect cell. For that, the levels of the half of the atoms that lie furthest from the defect are aligned with the perfect cell's. The O is the hydroxyl's, or at a vacancy the one within 4 Å whose level the vacancy changes most, up or down. It's compared with the O at the same site of the perfect film. A film's spectrum would be the mean over all its O. The initial-state shifts aren't corrected for the charged defect's periodic images or background. In, Ga and Zn count as bonded to O within 2.65, 2.35 and 2.5 Å, and to H within 2.45, 2.2 and 2.25, and H to O within 1.3.", "film's_making": "The film is modelled by 8 cubic, periodic and stoichiometric cells of 168 atoms, with no surface and no hydrogen of their own. A learned potential cooled each from a melt, at 10 K/ps from 1,900 to 700 K, in a swollen box that it then released, which left it less dense, with wider voids. r²SCAN relaxed the cells to zero pressure, though a cube keeps a shear stress of about 1 GPa, and aged them: it put a vacancy (neutral, and +2) or a proton at each O, or a hydride beside each metal atom, relaxed, undid that and relaxed again, and kept any form that was over 0.04 eV lower with no O–O or metal–metal bond. A wider search can still find lower ones. A sputtered or ALD film isn't made so, and its structure may differ.", "known_errors": "At three sites in r²SCAN with a whole hole, a 3×3×3 mesh in place of the four k-points changed the cross-section by 1% on average, and moved the edge and peaks by at most 0.1 eV, though a faint peak can come or go. No larger cell was tried, and no second code has repeated a spectrum.", "lab_check": "Six measured peaks of crystalline β-Ga₂O₃, In₂O₃ and Mg(OH)₂ were compared with our nearest ones. On the scale that we had fixed beforehand, from the highest peaks of ZnO and MgO, r²SCAN's with a whole hole were 1.0 eV off on average, or 30% of the peaks' spacing, which misses our bar of 15%. That matched different peaks of MgO, so after seeing the spectra we set the scale here on ZnO alone. On it the miss is 0.5 eV (15%) with a whole hole in either functional, which is no fresh test. Half a hole does as well on the oxides, but gives no separate first peak in the hydroxide. The heights weren't checked, and we found no measured spectrum of a film like these or of a defect.", "series": "O K edges: added H atoms in amorphous InGaZnO₄ of low density (5.24 g/cm³)", "cell": {"name": "cell 6, site 94", "atoms_with_no_defect": "In24 Ga24 Zn24 O96", "side_Å": 13.49, "film's_density_g/cm³": 5.24}, "charge": "+1", "hydrogen_is": "a hydroxyl", "atoms_within_4_Å_of_the_defect_or_described_below,_by_their_numbers_in_this_cell,_xyz_in_Å": "H 168: 0.00 0.00 0.00; O 138: 0.79 0.02 -0.59; O 148: -1.47 0.38 0.93; In 14: 2.12 1.48 0.21; In 22: 0.04 -0.53 -2.57; O 95: -1.86 -1.21 -1.81; In 6: -1.38 2.45 0.66; Ga 34: -1.01 0.18 2.88; O 94: 0.60 3.00 0.12; In 4: -3.05 -0.71 0.10; O 108: -0.43 -1.61 2.66; O 146: -0.25 1.49 -3.00; O 75: 0.77 -2.54 -2.14; In 20: -1.01 -3.14 -1.08; O 85: -2.37 -2.65 0.40; O 122: 3.60 0.06 0.72; O 132: -1.14 2.20 2.76; Ga 47: -1.26 -3.01 1.83; O 164: 2.42 1.99 2.21", "O": "atom 138", "is": "a hydroxyl's O", "neighbours_(and_how_many_O_each_metal_has)": "In at 2.13 Å (5 O), In at 2.19 Å (6 O); H at 0.987 Å", "from_the_defect_Å": 0.99, "in_the_perfect_film": "In at 2.07 Å (5 O), In at 2.13 Å (6 O), In at 2.15 Å (5 O)", "moved_from_there_Å": 0.69, "initial-state_shift_in_r²SCAN_eV": 0.38, "of_which_the_change_from_the_perfect_film_eV": 0.87, "absorption_in_the_perfect_film": {"cross-section_in_Mb_at_every_0.5_eV_from_528_eV": {"r²SCAN, whole hole": "0.00 0.00 0.00 0.00 0.02 0.07 0.23 0.48 0.77 0.98 0.86 0.67 0.61 0.67 0.63 0.54 0.53 0.58 0.63 0.70 0.71 0.66 0.57 0.53 0.58 0.56 0.47 0.42 0.38 0.35 0.34 0.36 0.37 0.37 0.39 0.40 0.36 0.35 0.36 0.36 0.36", "r²SCAN, half a hole": "0.00 0.00 0.00 0.02 0.06 0.15 0.27 0.42 0.71 0.96 0.92 0.80 0.79 0.80 0.71 0.65 0.64 0.66 0.75 0.84 0.87 0.78 0.65 0.67 0.75 0.71 0.60 0.52 0.45 0.42 0.43 0.43 0.43 0.45 0.45 0.42 0.41 0.41 0.41 0.40 0.39", "LAK, whole hole": "0.00 0.00 0.00 0.00 0.02 0.09 0.26 0.51 0.79 0.95 0.84 0.71 0.67 0.63 0.56 0.51 0.52 0.55 0.61 0.66 0.66 0.61 0.54 0.54 0.58 0.54 0.45 0.40 0.36 0.34 0.35 0.35 0.35 0.36 0.38 0.38 0.35 0.35 0.36 0.36 0.35"}, "peaks_in_eV_(and_Mb)": {"r²SCAN, whole hole": "532.5 (0.98), 534.6 (0.67), 537.8 (0.71), 540.1 (0.59), 545.3 (0.40)", "r²SCAN, half a hole": "532.6 (0.98), 537.9 (0.87), 540.1 (0.76), 544.8 (0.46)", "LAK, whole hole": "532.5 (0.95), 537.7 (0.67), 540.1 (0.59), 545.2 (0.39)"}, "edge_eV": {"r²SCAN, whole hole": 531.05, "r²SCAN, half a hole": 530.94, "LAK, whole hole": 530.98}, "mean_energy_eV": {"r²SCAN, whole hole": 538.28, "r²SCAN, half a hole": 538.39, "LAK, whole hole": 538.22}}, "absorption_with_the_defect": {"cross-section_in_Mb_at_every_0.5_eV_from_528_eV": {"r²SCAN, whole hole": "0.00 0.00 0.00 0.00 0.00 0.00 0.00 0.01 0.04 0.15 0.34 0.47 0.56 0.57 0.65 0.84 0.90 0.73 0.69 0.87 1.21 1.44 1.44 1.16 0.87 0.66 0.53 0.48 0.47 0.48 0.46 0.38 0.31 0.30 0.30 0.31 0.31 0.31 0.32 0.32 0.31", "r²SCAN, half a hole": "0.00 0.00 0.00 0.00 0.00 0.00 0.01 0.03 0.09 0.18 0.27 0.40 0.49 0.49 0.60 0.75 0.72 0.62 0.56 0.56 0.65 0.85 1.15 1.48 1.65 1.46 1.09 0.85 0.77 0.74 0.65 0.50 0.43 0.42 0.42 0.40 0.38 0.38 0.37 0.36 0.36", "LAK, whole hole": "0.00 0.00 0.00 0.00 0.00 0.00 0.00 0.01 0.03 0.13 0.31 0.45 0.55 0.61 0.71 0.89 0.89 0.71 0.70 0.88 1.17 1.38 1.33 1.08 0.87 0.71 0.55 0.47 0.46 0.47 0.46 0.39 0.31 0.29 0.30 0.29 0.29 0.30 0.32 0.32 0.31"}, "peaks_in_eV_(and_Mb)": {"r²SCAN, whole hole": "535.8 (0.91), 538.7 (1.48)", "r²SCAN, half a hole": "535.6 (0.76), 540.0 (1.65)", "LAK, whole hole": "535.7 (0.93), 538.6 (1.39)"}, "edge_eV": {"r²SCAN, whole hole": 532.77, "r²SCAN, half a hole": 532.91, "LAK, whole hole": 532.83}, "mean_energy_eV": {"r²SCAN, whole hole": 539.19, "r²SCAN, half a hole": 539.92, "LAK, whole hole": 539.17}}, "change_from_the_perfect_film_eV": {"edge": {"r²SCAN, whole hole": 1.72, "r²SCAN, half a hole": 1.97, "LAK, whole hole": 1.84}, "mean energy": {"r²SCAN, whole hole": 0.91, "r²SCAN, half a hole": 1.54, "LAK, whole hole": 0.95}}, "run_times": ["r²SCAN ground state, with core levels and field gradients, in VASP, 2 runs (168 to 169 atoms): 800 to 827 s each on 16 vCPUs (AMD EPYC, Intel Xeon).", "r²SCAN single point with a core hole, and its absorption at that density, in VASP, 2 runs (168 to 169 atoms): 2,313 to 2,645 s each on 16 vCPUs (AMD EPYC).", "r²SCAN single point with half a core hole, and its absorption at that density, in VASP, 2 runs (168 to 169 atoms): 2,403 to 3,603 s each on 16 vCPUs (AMD EPYC).", "LAK single point with a core hole, and its absorption at that density, in VASP, 2 runs (168 to 169 atoms): 2,695 to 2,741 s each on 16 vCPUs (AMD EPYC, Intel Xeon).", "LAK ground state, with core levels and field gradients, in VASP, 2 runs (168 to 169 atoms): 783 to 1,093 s each on 16 vCPUs (AMD EPYC)."]}